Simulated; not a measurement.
{"formula": "SrLaMg10", "space_group": "Pmmm", "property": "relaxed structure and formation energy", "method": {"name": "r²SCAN", "program": "dft", "known_error": "On alloys and other crystals with few anions or none in our tests, it missed measured formation enthalpies by 0.05 eV per atom and volumes by 1.5% on average. Its competing phases and elements may have used any of our builds. Put on one zero, their energies agreed within 0.13 meV per atom in nine of ten, but about one magnetic run in fifty ended in another state."}, "notes": ["A learned potential took the relaxation's first steps, and DFT finished it. No distortion of lower symmetry was looked for, except any that an order of spins or orbitals brings, so the crystal may be unstable against one.", "The hull is built from a list of measured and predicted phases of these elements, in the same method. Most of those were relaxed by a learned potential and then loosely by DFT, which in a few left the potential's cell as it was.", "The states at the Fermi level are averaged over about 0.1 eV.", "A label such as Mg1 counts that element's sites, in the structure's order.", "The formation energy is relative to fcc Sr (ferromagnetic in r²SCAN, unlike the real metal; the moments lower that metal by about 8 meV per Sr atom), double hcp La and hcp Mg.", "Our list of phases has no other structure of this formula, so none was compared."], "structure": {"cell": {"a": 4.981, "b": 6.132, "c": 10.634}, "sites": [["Sr", "1a", 0, 0, 0], ["La", "1g", 0, 0.5, 0.5], ["Mg", "1d", 0.5, 0, 0.5], ["Mg", "1f", 0.5, 0.5, 0], ["Mg", "2q", 0, 0, 0.3356], ["Mg", "2r", 0, 0.5, 0.1703], ["Mg", "4v", 0.5, 0.255, 0.2573]], "relaxed_in": "r²SCAN", "before_relaxation": {"source": "a calculated one from the Alexandria database", "space_group": "Pmmm", "cell": {"a": 5.013, "b": 6.103, "c": 10.637}, "sites": [["Sr", "1a", 0, 0, 0], ["La", "1g", 0, 0.5, 0.5], ["Mg", "1d", 0.5, 0, 0.5], ["Mg", "1f", 0.5, 0.5, 0], ["Mg", "2q", 0, 0, 0.3358], ["Mg", "2r", 0, 0.5, 0.1713], ["Mg", "4v", 0.5, 0.2545, 0.2575]]}}, "values": {"formation_energy_eV_per_atom": -0.069, "energy_above_hull_meV_per_atom": 30, "cohesive_energy_eV_per_atom": 1.97, "band_gap_eV": 0.0, "states_at_fermi_level_per_eV_per_atom": 0.54, "unenhanced_sommerfeld_coefficient_mJ_per_K2_per_mol_of_atoms": 1.28, "density_g_per_cm3": 2.4, "volume_Å3_per_atom": 27.07, "magnetic_order": "none", "dimensions_of_bonding": 3, "is_polar": false, "nearest_neighbours_Å": {"Mg–Mg": 3.01, "La–Mg": 3.51, "Sr–Mg": 3.56}, "neighbours": {"Sr": "18 Mg at 3.56 to 4.02 Å", "La": "18 Mg at 3.51 to 3.95 Å", "Mg1": "8 Mg (4 at 3.02 and 4 at 3.04 Å) and 4 La at 3.95 Å [icosahedron]", "Mg2": "8 Mg (4 at 3.08 and 4 at 3.12 Å) and 4 Sr at 3.95 Å [icosahedron]", "Mg3": "9 Mg (6 at 3.04 to 3.06 and 3 at 3.50 to 3.53 Å), 2 La at 3.53 Å and 1 Sr at 3.57 Å", "Mg4": "9 Mg (6 at 3.05 to 3.08 and 3 at 3.53 to 3.62 Å), 1 La at 3.51 Å and 2 Sr at 3.56 Å", "Mg5": "8 Mg at 3.01 to 3.13 Å, 2 La at 3.89 Å and 2 Sr at 4.02 Å [icosahedron]"}, "lowest_mixture_of_other_formulas": [{"formula": "La2Mg17", "space_group": "P6_3/mmc", "share_of_atoms": 0.72, "formation_energy_eV_per_atom": -0.093, "structure_is_from": "the Materials Project"}, {"formula": "SrMg2", "space_group": "P6_3/mmc", "share_of_atoms": 0.25, "formation_energy_eV_per_atom": -0.111, "structure_is_from": "the Materials Project"}, {"formula": "LaMg3", "space_group": "Fm-3m", "share_of_atoms": 0.03, "formation_energy_eV_per_atom": -0.152, "structure_is_from": "the Materials Project"}], "energy_above_that_mixture_meV_per_atom": 30}, "notes_on_the_results": {"notes": ["The relaxed crystal is itself among the listed phases, one from Alexandria.", "No moments survive from a start with parallel spins."]}, "run_times": {"relaxation_and_ground_state": ["The learned potential PET-MAD, first guess at the structure, which DFT may not use (12 atoms): 11 s on 4 vCPUs (AMD EPYC).", "r²SCAN single point, 3 runs (12 atoms): from 10 s (108 k-points, light settings) to 22 s (36 k-points, spin-polarised) on 4 vCPUs (AMD EPYC), summing to 50 s.", "r²SCAN single point (12 atoms, 280 k-points): 12 s on 16 vCPUs (AMD EPYC).", "r²SCAN relaxation (12 atoms, 120 k-points, 5 steps): 11 s on 16 vCPUs (AMD EPYC).", "r²SCAN single point with band energies (12 atoms, 144 k-points, bands at 156 k-points): 15 s on 16 vCPUs (AMD EPYC).", "Together these used 14 vCPU-minutes."]}}